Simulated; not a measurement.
{"material": "amorphous SiO₂/largely crystalline HfO₂ with an oxide layer of 75% Ac and 25% Gd", "family": "dipole layers between amorphous silica and largely crystalline hafnia", "design": {"dopant": "Gd", "codopant": "Ac", "share": 75}, "added_cations_1e14_per_cm2": {"Ac": 5.44, "Gd": 1.81}, "method": "Learned potentials made this structure. NEP89 quenched the two films, and PET-MAD relaxed them, and then, with every mass set to 25 u, melted the middle of the stack at 5000 K, held it at 3200 K for 4.5 ps, cooled it to 1400 K in 9 ps and then to 100 K, and relaxed it. r²SCAN in VASP at 420 eV (PAW, Γ point, dipole correction) then relaxed it for up to 12 steps, towards 0.12 eV/Å. Atoms tagged 0 stayed where the potentials put them, and those tagged 2 moved as one body. A threshold shift is the vacuum step of a blank, which is the same stack with a layer of HfO₂, less this stack's. The learned potential is poor for open 4f shells, so it melted Y in place of Gd, and only the DFT relaxation tells the two apart. There Gd is trivalent, with its 4f electrons held in the core, so their levels are left out of the gap. Our DFT code has no PAW file of Eu, Gd or Yb with 4f in the core, so VASP calculated these cells. The undoped ones are our DFT code's.", "check_against_measurements": "This method missed its check: for six elements, differences between mean shifts were 0.32 V off, where 0.25 was allowed and predicting no change gives 0.44. That supports a large change's direction, and not its size. The other quantities are unchecked. No measured shift was compared for Ac. Measured with Gd alone, in other stacks: about −0.35 V from a cap of unknown dose, though +0.11 V without the gate's silicon overlayer (Caraveo-Frescas et al., Applied Physics Letters, 2012).", "limits": "There is no silicon channel, gate metal or fixed charge, and the layer was put at the interface by hand. The potentials have no explicit long-range electrostatics. PET-MAD's energies favour large dipoles more than r²SCAN's do, so it probably exaggerates differences between layers. The slab's free faces can set its gap. The melt's height is fixed by an assumed volume for each oxide, which the added thickness mostly repeats.", "note": "This is one small glass. Its step scatters from glass to glass by 0.6 to 1.2 V, depending on the layer, so only the mean of many is a prediction. A state's shares are of its weight inside VASP's PAW spheres, and another division would give other shares.", "zero_of_the_shifts": "The blank only adds HfO₂ to HfO₂, which should shift nothing, yet its vacuum step lies 0.26 ± 0.05 V from that of the stack with no layer, for an unknown cause. So the zero of these shifts is unsure by about that much, and those from the blank were mostly more negative than the measured ones.", "threshold_shift_of_all_cells_V": {"mean": -0.62, "standard_error": 0.065, "cells": 128, "mean_from_the_stack_with_no_layer": -0.355}, "r2SCAN": {"vacuum_step_hafnia_less_silica_eV": -1.219, "slab_gap_eV": 4.247, "highest_filled_state_shares": {"O": 0.92, "Si": 0.0, "Hf": 0.05, "Ac": 0.03, "Gd": 0.0}, "lowest_empty_state_shares": {"O": 0.15, "Si": 0.0, "Hf": 0.85, "Ac": 0.0, "Gd": 0.0}, "threshold_shift_V": -0.399, "largest_force_left_eV_per_angstrom": 0.093, "dopants": {"Ac": {"effective_coordination_number": 5.61, "oxygen_bond_angstrom": 2.549, "share_of_its_oxygens_on_Si": 0.43, "share_of_its_oxygens_on_Hf": 0.63}, "Gd": {"effective_coordination_number": 4.88, "oxygen_bond_angstrom": 2.245, "share_of_its_oxygens_on_Si": 0.64, "share_of_its_oxygens_on_Hf": 0.55}}, "Si_O_Si_bridges": 40, "oxygens_on_one_Si": 16, "O_O_bonds": 0}, "structure_from_the_learned_potentials": {"cell_angstrom": [10.5, 10.5, 30.0], "elements": "O O O O Si O Si O O O O O Si O O Si Si Si O Si Si O O O Si O Si O O Si O O O Si O O O O O Si Si O O Si O O O O O Si Si O O O O O O Si Si O Si O O O Si Si O O Si O O Si O O Hf Hf O O O O O O O O O Hf Hf O Hf O Hf Hf Hf Hf O O Hf O Hf O O O O O O O O Hf Hf O Hf Hf Hf O O O Hf O O O O O O Hf O Hf O O O O O O Hf Hf O O O Hf O O O O Hf Hf Ac O O Gd O O Gd Ac O O O O O O Ac Ac O O Ac Ac", "tags": "10110000110111101011100100001110110111110001000101110100000011100101001011211212112221121211122221221211121222221122222121121111121221211112221211111111111111111111", "positions_angstrom": [[5.572, 7.598, 10.047], [8.443, 6.073, 7.981], [7.401, 9.12, 20.038], [7.249, 8.414, 12.045], [9.724, 2.888, 8.462], [2.887, 0.908, 8.166], [4.263, 3.494, 7.134], [10.034, 6.24, 5.971], [1.998, 8.739, 12.588], [0.909, 0.826, 15.017], [4.219, 4.968, 6.467], [9.606, 6.61, 10.504], [2.794, 0.666, 9.762], [5.05, 5.204, 10.195], [3.381, 5.325, 13.543], [7.697, 0.242, 5.992], [10.456, 0.876, 10.639], [8.454, 5.959, 6.347], [7.449, 0.432, 16.815], [3.164, 3.832, 12.944], [4.312, 3.04, 10.29], [3.634, 6.554, 8.329], [2.22, 6.694, 6.165], [9.474, 1.736, 9.647], [1.938, 1.7, 7.08], [7.77, 4.581, 5.757], [6.352, 8.117, 6.251], [4.83, 7.526, 6.107], [2.082, 6.102, 15.702], [6.086, 8.759, 11.029], [6.548, 5.035, 12.568], [3.028, 2.708, 6.378], [8.884, 8.73, 9.063], [8.968, 5.568, 9.453], [8.655, 2.882, 7.274], [5.847, 3.048, 10.89], [7.389, 7.344, 15.168], [4.033, 1.399, 10.562], [1.482, 1.366, 10.411], [6.377, 4.621, 11.043], [7.491, 9.409, 8.635], [9.236, 10.458, 5.548], [0.541, 7.594, 8.066], [3.095, 8.65, 11.442], [6.641, 9.567, 5.519], [3.904, 3.24, 8.726], [10.012, 4.357, 9.097], [6.669, 9.882, 9.976], [6.643, 8.289, 7.834], [4.328, 6.607, 9.801], [8.746, 8.172, 15.529], [3.211, 7.13, 10.866], [7.672, 0.173, 7.626], [4.678, 9.241, 11.849], [0.144, 10.117, 7.833], [0.609, 8.67, 5.664], [5.844, 3.1, 6.963], [0.024, 8.908, 8.914], [0.727, 7.261, 6.465], [7.322, 1.73, 5.44], [3.585, 6.094, 14.996], [0.199, 9.661, 10.364], [3.294, 3.765, 11.337], [1.306, 0.767, 5.908], [0.179, 10.134, 6.203], [7.703, 0.491, 15.221], [0.671, 2.4, 7.881], [7.676, 4.846, 10.144], [3.73, 6.478, 6.732], [7.495, 7.1, 5.705], [2.848, 9.588, 10.108], [7.357, 3.101, 6.346], [7.931, 6.766, 19.5], [10.068, 10.368, 18.859], [7.408, 7.097, 24.132], [1.086, 3.711, 20.459], [3.353, 9.238, 17.11], [8.556, 1.848, 24.56], [2.646, 3.116, 19.4], [8.882, 3.599, 22.747], [4.927, 8.867, 20.887], [9.15, 5.273, 16.818], [3.306, 5.344, 24.558], [0.908, 3.595, 22.554], [0.869, 8.847, 24.513], [2.486, 2.023, 15.133], [6.193, 0.148, 20.46], [8.557, 8.846, 24.56], [6.302, 3.438, 20.327], [6.157, 3.6, 22.548], [3.523, 8.968, 19.148], [3.878, 1.752, 18.696], [9.275, 5.349, 18.877], [7.408, 3.598, 24.134], [3.312, 8.851, 24.557], [6.116, 8.849, 24.502], [4.748, 8.85, 23.027], [3.425, 0.314, 14.379], [10.0, 8.848, 23.038], [3.311, 1.848, 24.556], [10.458, 7.066, 18.838], [3.627, 3.598, 22.739], [5.405, 5.364, 20.632], [0.041, 3.764, 18.741], [10.071, 7.466, 14.864], [3.632, 7.098, 22.747], [4.7, 5.327, 15.909], [4.747, 1.85, 23.027], [7.411, 0.096, 24.134], [0.867, 1.849, 24.515], [9.999, 1.849, 23.039], [2.161, 3.596, 24.137], [0.874, 10.473, 20.44], [0.877, 3.378, 15.79], [8.88, 7.101, 22.742], [6.111, 5.348, 24.504], [2.161, 7.098, 24.138], [6.158, 7.096, 22.546], [0.91, 7.1, 22.553], [5.264, 3.296, 18.652], [3.631, 0.1, 22.74], [10.203, 5.346, 20.858], [8.691, 9.68, 14.798], [2.166, 0.097, 24.139], [5.19, 7.532, 18.616], [6.205, 7.259, 20.332], [5.106, 0.014, 18.759], [4.936, 1.833, 20.86], [0.093, 1.848, 20.844], [0.864, 5.352, 24.506], [2.546, 7.254, 18.832], [8.554, 5.35, 24.557], [4.745, 5.347, 23.029], [1.246, 7.048, 20.439], [6.115, 1.85, 24.501], [2.301, 5.363, 20.574], [7.836, 4.01, 19.201], [0.168, 5.182, 15.543], [7.462, 1.627, 20.096], [8.884, 0.098, 22.748], [0.91, 0.097, 22.558], [6.159, 0.097, 22.548], [9.092, 8.565, 19.08], [9.995, 5.351, 23.033], [3.708, 5.257, 18.396], [4.035, 7.642, 14.834], [4.192, 2.808, 13.726], [10.182, 2.334, 13.852], [2.476, 0.353, 19.283], [3.461, 2.046, 16.817], [4.882, 0.825, 13.006], [7.085, 4.988, 14.836], [2.182, 8.851, 20.725], [8.734, 8.42, 17.112], [6.3, 0.163, 14.463], [8.279, 1.951, 14.84], [10.157, 8.772, 20.898], [9.488, 4.576, 14.09], [5.572, 8.951, 16.455], [1.928, 9.025, 15.134], [1.76, 3.15, 13.377], [9.933, 0.886, 12.141], [8.952, 1.911, 18.219], [9.533, 8.185, 12.202]]}, "structure_after_r2SCAN": {"cell_angstrom": [10.5, 10.5, 30.0], "elements": "O O O O Si O Si O O O O O Si O O Si Si Si O Si Si O O O Si O Si O O Si O O O Si O O O O O Si Si O O Si O O O O O Si Si O O O O O O Si Si O Si O O O Si Si O O Si O O Si O O Hf Hf O O O O O O O O O Hf Hf O Hf O Hf Hf Hf Hf O O Hf O Hf O O O O O O O O Hf Hf O Hf Hf Hf O O O Hf O O O O O O Hf O Hf O O O O O O Hf Hf O O O Hf O O O O Hf Hf Ac O O Gd O O Gd Ac O O O O O O Ac Ac O O Ac Ac", "tags": "10110000110111101011100100001110110111110001000101110100000011100101001011211212112221121211122221221211121222221122222121121111121221211112221211111111111111111111", "positions_angstrom": [[5.579, 7.583, 10.02], [8.443, 6.073, 7.981], [7.361, 8.878, 19.897], [7.221, 8.439, 12.027], [9.724, 2.888, 8.462], [2.887, 0.908, 8.166], [4.263, 3.494, 7.134], [10.034, 6.24, 5.971], [1.931, 8.733, 12.497], [0.891, 0.82, 14.99], [4.219, 4.968, 6.467], [9.635, 6.646, 10.454], [2.783, 0.625, 9.751], [5.081, 5.187, 10.136], [3.273, 5.29, 13.41], [7.697, 0.242, 5.992], [10.451, 0.848, 10.617], [8.454, 5.959, 6.347], [7.379, 0.221, 16.725], [3.158, 3.778, 12.864], [4.336, 2.978, 10.254], [3.634, 6.554, 8.329], [2.22, 6.694, 6.165], [9.478, 1.73, 9.634], [1.938, 1.7, 7.08], [7.77, 4.581, 5.757], [6.352, 8.117, 6.251], [4.83, 7.526, 6.107], [2.044, 6.099, 15.569], [6.064, 8.752, 11.006], [6.496, 4.944, 12.521], [3.028, 2.708, 6.378], [8.883, 8.751, 9.059], [8.984, 5.58, 9.453], [8.655, 2.882, 7.274], [5.881, 3.002, 10.799], [7.384, 7.224, 14.944], [4.044, 1.345, 10.521], [1.483, 1.337, 10.406], [6.381, 4.583, 10.987], [7.491, 9.409, 8.635], [9.236, 10.458, 5.548], [0.541, 7.594, 8.066], [3.074, 8.613, 11.402], [6.641, 9.567, 5.519], [3.904, 3.24, 8.726], [10.012, 4.357, 9.097], [6.632, 9.885, 9.946], [6.643, 8.289, 7.834], [4.341, 6.585, 9.792], [8.705, 8.046, 15.4], [3.222, 7.085, 10.857], [7.672, 0.173, 7.626], [4.636, 9.215, 11.794], [0.144, 10.117, 7.833], [0.609, 8.67, 5.664], [5.844, 3.1, 6.963], [0.024, 8.908, 8.914], [0.727, 7.261, 6.465], [7.322, 1.73, 5.44], [3.525, 6.092, 14.828], [0.223, 9.661, 10.337], [3.329, 3.728, 11.266], [1.306, 0.767, 5.908], [0.179, 10.134, 6.203], [7.718, 0.382, 15.156], [0.671, 2.4, 7.881], [7.704, 4.835, 10.134], [3.73, 6.478, 6.732], [7.495, 7.1, 5.705], [2.836, 9.54, 10.046], [7.357, 3.101, 6.346], [7.876, 6.541, 19.284], [10.066, 10.096, 18.63], [7.371, 6.87, 23.88], [1.049, 3.496, 20.228], [3.307, 9.091, 16.951], [8.519, 1.62, 24.308], [2.64, 2.863, 19.299], [8.845, 3.372, 22.495], [4.879, 8.646, 20.67], [9.088, 5.12, 16.642], [3.269, 5.117, 24.305], [0.872, 3.368, 22.302], [0.832, 8.62, 24.26], [2.482, 1.981, 15.026], [6.165, -0.076, 20.224], [8.52, 8.618, 24.308], [6.284, 3.208, 20.103], [6.12, 3.372, 22.295], [3.488, 8.746, 18.939], [3.857, 1.537, 18.537], [9.234, 5.146, 18.688], [7.372, 3.37, 23.881], [3.275, 8.624, 24.304], [6.079, 8.622, 24.249], [4.711, 8.622, 22.775], [3.425, 0.294, 14.308], [9.963, 8.621, 22.786], [3.274, 1.621, 24.304], [10.398, 6.869, 18.617], [3.591, 3.37, 22.487], [5.373, 5.139, 20.417], [0.048, 3.609, 18.509], [10.075, 7.376, 14.787], [3.595, 6.871, 22.495], [4.675, 5.363, 15.733], [4.71, 1.622, 22.774], [7.374, -0.131, 23.881], [0.83, 1.622, 24.263], [9.962, 1.621, 22.787], [2.124, 3.369, 23.885], [0.846, 10.247, 20.2], [0.937, 3.422, 15.606], [8.844, 6.874, 22.49], [6.074, 5.121, 24.252], [2.124, 6.87, 23.885], [6.121, 6.869, 22.293], [0.873, 6.873, 22.301], [5.253, 3.07, 18.46], [3.594, -0.127, 22.488], [10.15, 5.134, 20.644], [8.722, 9.582, 14.706], [2.129, -0.13, 23.886], [5.143, 7.33, 18.408], [6.153, 7.039, 20.094], [5.069, -0.196, 18.552], [4.902, 1.599, 20.642], [0.044, 1.622, 20.586], [0.827, 5.125, 24.253], [2.5, 7.048, 18.629], [8.517, 5.123, 24.304], [4.708, 5.12, 22.777], [1.206, 6.842, 20.197], [6.078, 1.623, 24.248], [2.231, 5.15, 20.338], [7.833, 3.788, 19.022], [0.141, 5.183, 15.397], [7.414, 1.405, 19.896], [8.847, -0.13, 22.495], [0.873, -0.131, 22.305], [6.122, -0.13, 22.295], [9.03, 8.344, 18.909], [9.958, 5.124, 22.78], [3.66, 5.02, 18.158], [3.951, 7.633, 14.583], [4.219, 2.822, 13.686], [10.172, 2.32, 13.778], [2.456, 0.139, 19.095], [3.411, 2.067, 16.721], [4.899, 0.819, 12.924], [7.067, 4.816, 14.78], [2.131, 8.635, 20.508], [8.578, 8.24, 16.98], [6.364, 0.118, 14.305], [8.336, 1.868, 14.94], [10.12, 8.55, 20.686], [9.506, 4.53, 13.952], [5.54, 8.779, 16.202], [1.851, 8.978, 15.053], [1.787, 2.999, 13.223], [9.878, 0.81, 12.098], [8.979, 1.704, 18.022], [9.536, 8.255, 12.194]]}, "run_times": ["melt and quench of 2 cells with the learned potential PET-MAD, 64 runs (164 atoms): 2,941 to 5,178 s each on 4 vCPUs (AMD EPYC, Intel Xeon).", "r²SCAN relaxation in VASP, 128 runs (164 atoms): 1,108 to 4,688 s each on 16 vCPUs (AMD EPYC, Intel Xeon).", "HSE06 single point in VASP, 4 runs (164 atoms): 1,620 to 2,258 s each on 16 vCPUs (AMD EPYC, Intel Xeon)."]}